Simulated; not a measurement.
{"guest": "N", "face": "TiSi(210)", "about": "N in place of Ti, from the face inwards. That bears on whether it gathers at the face of a growing film of TiSi, or is buried in it. The face was cut from the crystal with a = 6.52, b = 3.63, c = 4.99 Å, with Si and Ti outermost.", "method": "Plane-wave PAW DFT in VASP 6.6.1, with its usual datasets at 450 eV. rev-vdW-DF2 made the structures, from the proposals of the learned potential PET-MAD. RPBE, BEEF-vdW and r²SCAN+rVV10 are single points on those, with all lengths scaled to each one's own lattice. The face is an ideal one, in a small cell with no other defect, and energies are electronic unless they say otherwise. The slab is Ti40Si40, 10.6 Å thick with its lowest 24 atoms held, in a cell of 0.97 nm² by 24 Å. Its k-mesh is 2×2 shifted for structures and 3×4 shifted for energies, which are extrapolated from a Gaussian smearing of 0.2 eV, and have a dipole correction. The slab's runs have no spin, and each state was tested for a magnet from one start in rev-vdW-DF2. Against rev-vdW-DF2's, lengths are +1.0% in RPBE, +0.1% in BEEF-vdW, -0.2% in r²SCAN+rVV10. The guest is counted from NH3 less 3/2 H2, in the gas, and the atom that it replaces from solid Ti, which needn't be in equilibrium with this compound.", "search": "One Ti atom was replaced in each of 4 of its planes. At each site, PET-MAD relaxed 32 starts up to 1.5 Å off the site, and DFT the lowest one or two that stayed within 2.4 Å of it and left the other atoms on theirs. Any structure in which whole planes of the film had slid was set aside, even if lower, since these values are for the unfaulted film. The guest may be lower between the atoms, on top of the face, or where a neighbour has filled the site, none of which is sought here, and nor is any barrier.", "known_errors": ["Our check against measurements, mostly quoted ones, had only lone atoms in pure metals, with no halogen and only two on a lattice site. It added the interstitials' zero-point energies. For the deepest H's energy against the enthalpy of solution in the bulk, in 14 cases (H), rev-vdW-DF2 was off by a mean 0.11 eV (24% of their mean size), and by 21% in the changes between them, which met our mark. The first figure is 42% in RPBE, 52% in BEEF-vdW and 23% in r²SCAN+rVV10. For the face's state against the deepest, beside the enthalpy of segregation, in 15 cases (C, S, Si and H), rev-vdW-DF2 was off by a mean 0.29 eV (23% of their mean size), and by 56% in the changes between them, which missed our mark. The first figure is 25% in RPBE, 25% in BEEF-vdW and 30% in r²SCAN+rVV10. Those on a lattice site were off by 0.70 eV (50%) and 0.75 eV (79%), against measurements that we had marked beforehand as weak.", "In random samples, the differences between a case's states and tops moved by a mean 0.01 eV (1% of their mean size) and at most 0.10 eV, in 174 cases, with two more k-points each way in rev-vdW-DF2. Lone atoms' formation energies then moved by a mean 0.01 eV (1% of their mean size) and at most 0.14 eV, in 171 cases. The Bader charges' grid wasn't tested.", "Our DFT code, a second code with its own datasets, differed on the energies between states and tops by a mean 0.02 eV (1% of their mean size) and at most 0.14 eV, in 122 cases, and in r²SCAN+rVV10 by a mean 0.02 eV (1% of their mean size) and at most 0.15 eV, in 122 cases. It didn't repeat the formation energies.", "On lattice sites, a larger slab moved those differences in rev-vdW-DF2 by a mean 0.11 eV (13% of their mean size) and at most 0.53 eV, in 18 cases, and the formation energies by a mean 0.09 eV (5% of their mean size) and at most 0.59 eV, in 20 cases.", "Between the atoms, a larger slab moved those differences in rev-vdW-DF2 by a mean 0.08 eV (4% of their mean size) and at most 0.37 eV, in 9 cases, and the formation energies by a mean 0.05 eV (4% of their mean size) and at most 0.20 eV, in 9 cases.", "With three times the starts, on the same potential, 1 of 119 states and 1 of 15 tops were new or over 0.05 eV lower."], "sites": [{"site_under_the_outermost_atoms_Å": 0.4, "the_guest_lies": "beside or over the vacancy, rather than in it", "formation_energy_eV": {"rev-vdW-DF2": 2.57, "RPBE": 3.19, "BEEF-vdW": 2.94, "r²SCAN+rVV10": 3.05, "range": "0.62 eV, 21% of their mean size", "signs": "agree"}, "energy_over_that_at_5.1_Å_eV": {"rev-vdW-DF2": -1.13, "RPBE": -1.04, "BEEF-vdW": -1.14, "r²SCAN+rVV10": -1.14, "range": "0.10 eV, 9% of their mean size", "signs": "agree"}, "in_rev-vdW-DF2": {"move_off_the_site_Å": 1.64, "height_over_the_clean_face's_outermost_atoms_Å": -1.55, "nearest_neighbours_Å": {"Si": [1.92, 1.94], "Ti": [2.0, 2.13, 2.19]}, "bader_charge_e": -1.87, "largest_move_of_a_film_atom_Å": 0.37, "it_and_its_neighbours_Å": "N 0.00 0.00 -1.55; Si 1.79 -0.17 -2.21; Si -0.41 -1.31 -0.19; Ti -0.49 -1.46 -2.82; Ti -1.98 0.57 -0.99; Ti 0.11 1.61 -3.03"}}, {"site_under_the_outermost_atoms_Å": 0.8, "the_guest_lies": "beside or over the vacancy, rather than in it", "formation_energy_eV": {"rev-vdW-DF2": 3.03, "RPBE": 3.59, "BEEF-vdW": 3.36, "r²SCAN+rVV10": 3.51, "range": "0.56 eV, 17% of their mean size", "signs": "agree"}, "energy_over_that_at_5.1_Å_eV": {"rev-vdW-DF2": -0.67, "RPBE": -0.64, "BEEF-vdW": -0.72, "r²SCAN+rVV10": -0.68, "range": "0.08 eV, 12% of their mean size", "signs": "agree"}, "in_rev-vdW-DF2": {"move_off_the_site_Å": 1.76, "height_over_the_clean_face's_outermost_atoms_Å": -1.91, "nearest_neighbours_Å": {"Si": [1.83], "Ti": [1.96, 2.03, 2.06]}, "bader_charge_e": -1.68, "largest_move_of_a_film_atom_Å": 0.37, "it_and_its_neighbours_Å": "N 0.00 0.00 -1.91; Si 0.27 1.40 -3.06; Ti -0.36 -1.40 -0.59; Ti -1.33 -0.74 -3.25; Ti 1.86 -0.56 -2.60"}}, {"site_under_the_outermost_atoms_Å": 3.1, "the_guest_lies": "beside or over the vacancy, rather than in it", "formation_energy_eV": {"rev-vdW-DF2": 3.04, "RPBE": 3.55, "BEEF-vdW": 3.43, "r²SCAN+rVV10": 3.45, "range": "0.51 eV, 15% of their mean size", "signs": "agree"}, "energy_over_that_at_5.1_Å_eV": {"rev-vdW-DF2": -0.66, "RPBE": -0.68, "BEEF-vdW": -0.65, "r²SCAN+rVV10": -0.74, "range": "0.09 eV, 13% of their mean size", "signs": "agree"}, "in_rev-vdW-DF2": {"move_off_the_site_Å": 1.72, "height_over_the_clean_face's_outermost_atoms_Å": -2.09, "nearest_neighbours_Å": {"Si": [1.82], "Ti": [1.94, 2.03, 2.06]}, "bader_charge_e": -1.68, "largest_move_of_a_film_atom_Å": 0.45, "it_and_its_neighbours_Å": "N 0.00 0.00 -2.09; Si 1.15 -0.56 -3.39; Ti -1.36 0.50 -0.80; Ti 1.39 -0.69 -0.78; Ti 0.74 1.86 -2.59"}}, {"site_under_the_outermost_atoms_Å": 5.1, "the_guest_lies": "beside or over the vacancy, rather than in it", "formation_energy_eV": {"rev-vdW-DF2": 3.7, "RPBE": 4.23, "BEEF-vdW": 4.08, "r²SCAN+rVV10": 4.19, "range": "0.53 eV, 13% of their mean size", "signs": "agree"}, "in_rev-vdW-DF2": {"move_off_the_site_Å": 1.74, "height_over_the_clean_face's_outermost_atoms_Å": -4.1, "nearest_neighbours_Å": {"Si": [1.89, 1.89], "Ti": [2.03, 2.26, 2.29]}, "bader_charge_e": -1.89, "largest_move_of_a_film_atom_Å": 0.32, "it_and_its_neighbours_Å": "N 0.00 0.00 -4.10; Si -1.36 0.44 -2.87; Si 0.77 1.49 -4.99; Ti 1.29 0.38 -2.58; Ti 1.51 -0.89 -5.53; Ti -0.68 -2.01 -3.25"}}], "run_times": ["rev-vdW-DF2 single points on a crystal at several volumes in VASP, 2 runs (2 to 8 atoms): 539 to 549 s each on 16 vCPUs (AMD EPYC, Intel Xeon).", "RPBE single points on a crystal at several volumes in VASP, 2 runs (2 to 8 atoms): 63 to 211 s each on 16 vCPUs (AMD EPYC, Intel Xeon).", "BEEF-vdW single points on a crystal at several volumes in VASP, 2 runs (2 to 8 atoms): 542 to 566 s each on 16 vCPUs (AMD EPYC, Intel Xeon).", "r²SCAN+rVV10 single points on a crystal at several volumes in VASP, 2 runs (2 to 8 atoms): 160 to 863 s each on 16 vCPUs (AMD EPYC).", "a search with the learned potential PET-MAD, 5 runs (80 atoms): 69 to 83 s each on 16 vCPUs (AMD EPYC).", "rev-vdW-DF2 relaxation of a slab in VASP, with the learned potential PET-MAD choosing the steps, 9 runs (80 atoms): 752 to 1,925 s each on 16 vCPUs (AMD EPYC, Intel Xeon).", "rev-vdW-DF2 single point on a slab in VASP, with Bader's charges by critic2, 5 runs (80 atoms): 883 to 4,116 s each on 16 vCPUs (AMD EPYC, Intel Xeon).", "RPBE, BEEF-vdW and r²SCAN+rVV10 single points on a slab in VASP, 5 runs (80 atoms): 5,617 to 9,565 s each on 16 vCPUs (AMD EPYC, Intel Xeon).", "rev-vdW-DF2 test for spin in VASP, 5 runs (80 atoms): 1,394 to 2,464 s each on 16 vCPUs (AMD EPYC, Intel Xeon).", "rev-vdW-DF2 relaxation of a molecule, and its single points in four functionals, in VASP, 2 runs (2 to 4 atoms): 132 to 197 s each on 16 vCPUs (AMD EPYC, Intel Xeon)."]}